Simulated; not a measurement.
{"formula": "Al2O3", "crystal": "Al2O3", "space_group": "R-3c", "property": "how much a point defect lowers the lattice thermal conductivity", "of": {"defect": "Si on Al's site", "site": "12c (0, 0, 0.1482)", "charge": 1, "unpaired_electrons": 0, "guest's_distance_from_that_site_in_r²SCAN_Å": 0.05, "masses_amu": {"Si": 28.1, "Al": 27.0}, "1e20_per_cm3_as_percent_of_the_atoms": 0.085}, "series": ["Defects on Al's site in Al2O3, at a charge of +1, as scatterers of heat", "Si on Al's site in Al2O3, at each charge, as a scatterer of heat", "Si on Al's site in different crystals, at a charge of +1, as a scatterer of heat"], "method": {"programs": "VASP 6.6.1 for the forces, phono3py 4.13 for three-phonon scattering and the Boltzmann equation, FourPhonon 1.3 for four-phonon scattering, and our own scripts for the sum over the three lowest branches, isotope scattering (by Tamura's formula), relaxations, force constants and T-matrix", "steps": ["The defect's spin and starting structure were taken from a separate search of ours in VASP, among several structures.", "It was relaxed in r²SCAN in supercells of 80 and 160 sites, and from r²SCAN's structure in HSE06 and in PBEsol in 80, each at that method's own lattice constants, in a uniform background charge. Its distances and stretching constants are given for the large supercell in r²SCAN, and for the small one in the other two.", "In each of those, force constants were calculated for the guest and its first neighbours, and for any far-moved or spin-bearing atoms and their neighbours, by moves of ±0.02 Å, with symmetry used for equivalent atoms. In r²SCAN's small supercell that was done for the nearest 11 atoms, out to about the second neighbours, and every method takes the outer ones' part from there. HSE06 and PBEsol take the change from the small supercell to the large one from r²SCAN. Further out, to about 8 Å, the change in the force constants comes from the defect's strain and the pure crystal's third-order constants.", "Each phonon's rate of scattering is the T-matrix's, which holds to all orders for one defect in an endless crystal (after Mingo and others, 2010). It's averaged over the defect's orientations, multiplied by the concentration, and added to the phonon's other rates. A rate that is given for a frequency is a weighted mean over the phonons within about 12% of it, each scaled to it as the fourth power (or within about 20% and as the square, for the pure crystal's). So near a sharp resonance it can be far from the rate at that very frequency. Mass and bonds interfere, so their separate parts don't add up to the whole. A resonance here is a frequency at which one scattering channel's phase shift rises through an odd multiple of π/2, where that channel scatters as strongly as it can. It may be sharp or very broad, and is counted only if the shift goes on by at least 0.1π before it falls back. The shifts are found with the crystal's spectrum smoothed over about 0.2% of its highest frequency, so a resonance that needs a sharper feature of that spectrum, such as a flat band's edge, isn't counted. In 200 tests on coarser grids of frequencies and wavevectors, 96% gave the same result within 3%. In the others the lowest resonance moved by up to 60%, or was found on only one grid.", "The pure crystal was relaxed in each method, at 0 K and with no thermal expansion. HSE06's was relaxed in r²SCAN with the hybrid's change in the forces and stress added, as found in a supercell of 80 atoms.", "Its harmonic force constants come from moving each atom by ±0.02 Å, in r²SCAN in a supercell of 160 atoms. HSE06's and PBEsol's are those, plus the method's own difference from r²SCAN in 80 atoms. Each supercell has one k-point, away from Γ, and a cutoff of 420 eV. The dipoles' long-range part has VASP's Born charges in PBEsol, and the electronic permittivity in r²SCAN from our DFT code. It's multiplied by 1.01 in HSE06 and 0.92 in PBEsol, as fitted to their distant force constants.", "Its third- and fourth-order constants were fitted to the forces in small, randomly shaken supercells, in r²SCAN and in PBEsol. HSE06 has no fit of its own. It takes r²SCAN's, with the third order multiplied by 0.99, the ratio of the two methods' cubic forces in one shaken supercell.", "The conductivity is the lattice's alone, with three-phonon, four-phonon and natural isotope scattering, and is a mean over directions unless one is named. Relaxation times were summed over a mesh of 2,535 wavevectors, except in the three lowest branches, which our own script summed over 6,000 distinct ones that crowd towards Γ. There the three- and four-phonon rates are interpolated, with the three-phonon ones near Γ calculated on meshes two and four times as fine. For longer waves than were calculated, both are taken to fall as the square of the frequency. What the full solution of the Boltzmann equation adds to the relaxation times' result was taken from a mesh of 441 wavevectors, and the tunnelling between branches was added."], "known_error": "This method missed our pass mark against measurements at 300 K. For 11 impurities that give few free carriers, r²SCAN's added thermal resistivity is typically off by a factor of 1.6, either way, where the mark was 1.5. The worst three are off by 2.5 to 3, and the conductivity itself typically by 22%. Of 21 pairs of their samples that differ clearly, 15 are in the right order. A twelfth impurity gave no result. No oxide is in that check. It's much worse for dopants that give free carriers. For five in Si, 3C-SiC and GaN, the measured added resistivity is typically four times r²SCAN's, and can be far more, probably because the carriers' own scattering is left out. So these values aren't those of a crystal with that many free carriers. The change in the force constants is cut off beyond the nearest atoms, in every method alike. Against r²SCAN's own forces for a frozen sound wave, on ten dopants, that put the bonds' part of the scattering off by about 10% in the middle of the acoustic band, and by a typical factor of 1.5 (2.7 at worst) at the lowest frequencies tested, either way. Against published calculations of 12 defects, r²SCAN's added resistivity is within 40% for nine. For three shallow dopants it's about two to four times smaller than theirs, which we haven't explained."}, "results": {"r²SCAN": {"mean_conductivity_at_300_K_without_free_carriers_W_per_m_K": {"pure": 38.8, "1e17 per cm³": 38.8, "1e18 per cm³": 38.8, "1e19 per cm³": 38.7, "1e20 per cm³": 37.4, "1e21 per cm³": 31.0}, "defects_per_cm3_that_lower_it_by": {"a tenth": 3.3e+20, "half": "over 1e21"}, "with_1e20_defects_per_cm3": {"fall_at_300_K_percent": 3.7, "added_thermal_resistivity_at_300_K_m_K_per_kW": 1.0, "conductivity_at_300_K_with_part_of_the_scattering_W_per_m_K": {"the change of mass alone": 38.8, "the change of the bonds alone": 37.4}, "other_conductivities_W_per_m_K": {"across c, at 300 K": {"pure": 38.9, "with_defects": 37.4}, "along c, at 300 K": {"pure": 38.7, "with_defects": 37.3}, "at 200 K": {"pure": 76.0, "with_defects": 71.7}, "at 400 K": {"pure": 26.5, "with_defects": 25.8}, "at 600 K": {"pure": 16.7, "with_defects": 16.5}, "with boundaries that limit free paths to 20 nm, at 300 K": {"pure": 13.3, "with_defects": 12.7}, "with boundaries that limit free paths to 100 nm, at 300 K": {"pure": 22.5, "with_defects": 21.4}, "with boundaries that limit free paths to 1000 nm, at 300 K": {"pure": 32.2, "with_defects": 30.8}}, "below_which_half_of_the_heat_is_carried_by_relaxation_times_at_300_K": {"frequency_THz": {"pure": 5.1}, "free_path_nm": {"pure": 53}}, "mean_scattering_rates_of_phonons_at_300_K_per_ns": {"2 THz": {"by_the_defects": 0.019, "by_their_mass_alone": 0.00012, "by_their_bonds_alone": 0.019, "in_the_pure_crystal": 33}, "3 THz": {"by_the_defects": 0.13, "by_their_mass_alone": 0.00066, "by_their_bonds_alone": 0.13, "in_the_pure_crystal": 75}, "4 THz": {"by_the_defects": 0.57, "by_their_mass_alone": 0.0023, "by_their_bonds_alone": 0.57, "in_the_pure_crystal": 130}, "6 THz": {"by_the_defects": 7.7, "by_their_mass_alone": 0.019, "by_their_bonds_alone": 7.4, "in_the_pure_crystal": 260}, "8 THz": {"by_the_defects": 32, "by_their_mass_alone": 0.12, "by_their_bonds_alone": 32, "in_the_pure_crystal": 360}, "12 THz": {"by_the_defects": 55, "by_their_mass_alone": 0.19, "by_their_bonds_alone": 55, "in_the_pure_crystal": 350}}}, "lowest_resonance": "none up to 15 THz, below which over 90% of the pure crystal's heat is carried", "the_guest's_neighbours": [{"to": "3 O", "distance_Å": 1.76, "stretching_constant_eV_per_Å2": 7.4}, {"to": "3 O", "distance_Å": 1.87, "stretching_constant_eV_per_Å2": 1.1}], "Al's_neighbours_in_the_pure_crystal": [{"to": "3 O", "distance_Å": 1.85, "stretching_constant_eV_per_Å2": 6.7}, {"to": "3 O", "distance_Å": 1.97, "stretching_constant_eV_per_Å2": 1.5}], "principal_stiffnesses_against_moving_that_atom_alone_eV_per_Å2": {"Si": [27.0, 29.6, 29.6], "Al in the pure crystal": [20.3, 23.0, 23.0]}}, "HSE06": {"mean_conductivity_at_300_K_without_free_carriers_W_per_m_K": {"pure": 36.7, "1e17 per cm³": 36.7, "1e18 per cm³": 36.7, "1e19 per cm³": 36.5, "1e20 per cm³": 35.3, "1e21 per cm³": 29.3}, "defects_per_cm3_that_lower_it_by": {"a tenth": 3.4e+20, "half": "over 1e21"}, "with_1e20_defects_per_cm3": {"fall_at_300_K_percent": 3.7, "added_thermal_resistivity_at_300_K_m_K_per_kW": 1.0, "conductivity_at_300_K_with_part_of_the_scattering_W_per_m_K": {"the change of mass alone": 36.7, "the change of the bonds alone": 35.3}, "other_conductivities_W_per_m_K": {"across c, at 300 K": {"pure": 36.7, "with_defects": 35.3}, "along c, at 300 K": {"pure": 36.6, "with_defects": 35.3}, "at 200 K": {"pure": 71.3, "with_defects": 67.2}, "at 400 K": {"pure": 25.2, "with_defects": 24.5}, "at 600 K": {"pure": 15.9, "with_defects": 15.7}, "with boundaries that limit free paths to 20 nm, at 300 K": {"pure": 12.9, "with_defects": 12.3}, "with boundaries that limit free paths to 100 nm, at 300 K": {"pure": 21.5, "with_defects": 20.4}, "with boundaries that limit free paths to 1000 nm, at 300 K": {"pure": 30.5, "with_defects": 29.2}}, "below_which_half_of_the_heat_is_carried_by_relaxation_times_at_300_K": {"frequency_THz": {"pure": 5.1}, "free_path_nm": {"pure": 51}}, "mean_scattering_rates_of_phonons_at_300_K_per_ns": {"2 THz": {"by_the_defects": 0.02, "by_their_mass_alone": 0.00012, "by_their_bonds_alone": 0.02, "in_the_pure_crystal": 35}, "3 THz": {"by_the_defects": 0.14, "by_their_mass_alone": 0.00068, "by_their_bonds_alone": 0.14, "in_the_pure_crystal": 80}, "4 THz": {"by_the_defects": 0.65, "by_their_mass_alone": 0.0024, "by_their_bonds_alone": 0.65, "in_the_pure_crystal": 140}, "6 THz": {"by_the_defects": 9.6, "by_their_mass_alone": 0.02, "by_their_bonds_alone": 9.4, "in_the_pure_crystal": 280}, "8 THz": {"by_the_defects": 35, "by_their_mass_alone": 0.13, "by_their_bonds_alone": 34, "in_the_pure_crystal": 380}, "12 THz": {"by_the_defects": 57, "by_their_mass_alone": 0.19, "by_their_bonds_alone": 58, "in_the_pure_crystal": 380}}}, "lowest_resonance": "none up to 15 THz, below which over 90% of the pure crystal's heat is carried", "the_guest's_neighbours": [{"to": "3 O", "distance_Å": 1.76, "stretching_constant_eV_per_Å2": 7.3}, {"to": "3 O", "distance_Å": 1.87, "stretching_constant_eV_per_Å2": 1.3}], "Al's_neighbours_in_the_pure_crystal": [{"to": "3 O", "distance_Å": 1.85, "stretching_constant_eV_per_Å2": 6.4}, {"to": "3 O", "distance_Å": 1.97, "stretching_constant_eV_per_Å2": 1.4}], "principal_stiffnesses_against_moving_that_atom_alone_eV_per_Å2": {"Si": [27.6, 30.1, 30.1], "Al in the pure crystal": [19.9, 22.7, 22.7]}}, "PBEsol": {"mean_conductivity_at_300_K_without_free_carriers_W_per_m_K": {"pure": 35.9, "1e17 per cm³": 35.9, "1e18 per cm³": 35.9, "1e19 per cm³": 35.8, "1e20 per cm³": 34.6, "1e21 per cm³": 29.0}, "defects_per_cm3_that_lower_it_by": {"a tenth": 3.6e+20, "half": "over 1e21"}, "with_1e20_defects_per_cm3": {"fall_at_300_K_percent": 3.5, "added_thermal_resistivity_at_300_K_m_K_per_kW": 1.0, "conductivity_at_300_K_with_part_of_the_scattering_W_per_m_K": {"the change of mass alone": 35.9, "the change of the bonds alone": 34.6}, "other_conductivities_W_per_m_K": {"across c, at 300 K": {"pure": 36.1, "with_defects": 34.8}, "along c, at 300 K": {"pure": 35.5, "with_defects": 34.3}, "at 200 K": {"pure": 69.5, "with_defects": 65.8}, "at 400 K": {"pure": 24.7, "with_defects": 24.0}, "at 600 K": {"pure": 15.6, "with_defects": 15.3}, "with boundaries that limit free paths to 20 nm, at 300 K": {"pure": 12.7, "with_defects": 12.2}, "with boundaries that limit free paths to 100 nm, at 300 K": {"pure": 21.2, "with_defects": 20.2}, "with boundaries that limit free paths to 1000 nm, at 300 K": {"pure": 29.9, "with_defects": 28.7}}, "below_which_half_of_the_heat_is_carried_by_relaxation_times_at_300_K": {"frequency_THz": {"pure": 5.0}, "free_path_nm": {"pure": 49}}, "mean_scattering_rates_of_phonons_at_300_K_per_ns": {"2 THz": {"by_the_defects": 0.018, "by_their_mass_alone": 0.00014, "by_their_bonds_alone": 0.018, "in_the_pure_crystal": 36}, "3 THz": {"by_the_defects": 0.13, "by_their_mass_alone": 0.00075, "by_their_bonds_alone": 0.13, "in_the_pure_crystal": 81}, "4 THz": {"by_the_defects": 0.59, "by_their_mass_alone": 0.0027, "by_their_bonds_alone": 0.58, "in_the_pure_crystal": 140}, "6 THz": {"by_the_defects": 9.3, "by_their_mass_alone": 0.024, "by_their_bonds_alone": 9.0, "in_the_pure_crystal": 280}, "8 THz": {"by_the_defects": 32, "by_their_mass_alone": 0.14, "by_their_bonds_alone": 31, "in_the_pure_crystal": 360}, "12 THz": {"by_the_defects": 56, "by_their_mass_alone": 0.22, "by_their_bonds_alone": 56, "in_the_pure_crystal": 380}}}, "lowest_resonance": "none up to 15 THz, below which over 90% of the pure crystal's heat is carried", "the_guest's_neighbours": [{"to": "3 O", "distance_Å": 1.77, "stretching_constant_eV_per_Å2": 6.9}, {"to": "3 O", "distance_Å": 1.88, "stretching_constant_eV_per_Å2": 1.5}], "Al's_neighbours_in_the_pure_crystal": [{"to": "3 O", "distance_Å": 1.86, "stretching_constant_eV_per_Å2": 6.4}, {"to": "3 O", "distance_Å": 1.97, "stretching_constant_eV_per_Å2": 1.6}], "principal_stiffnesses_against_moving_that_atom_alone_eV_per_Å2": {"Si": [25.8, 28.2, 28.2], "Al in the pure crystal": [19.0, 21.7, 21.7]}}}, "agreement": "At 300 K, 1e20 of these defects per cm³ lower the mean conductivity by 3.7% in r²SCAN, 3.7% in HSE06 and 3.5% in PBEsol. So the methods agree closely on the added resistivity, whose largest value is 1.05 times the smallest. Beside that of the Al that it replaces, the guest's mean stiffness is 30% higher in r²SCAN, 35% higher in HSE06 and 32% higher in PBEsol. In every method the change of the bonds alone scatters more than that of mass. None of them has a resonance in the range that was searched.", "structure": {"host": {"cell_in_Å": {"r²SCAN": {"a": 4.754, "c": 12.98}, "HSE06": {"a": 4.751, "c": 12.973}, "PBEsol": {"a": 4.773, "c": 13.008}}, "sites_in_r²SCAN": [["Al", "12c", 0.0, 0.0, 0.1482], ["O", "18e", 0.3063, 0.0, 0.25]], "starting_structure": "a measured one from the Crystallography Open Database"}, "the_guest's_place_in_r²SCAN_as_fractions_of_the_cell": [0.0, 0.0, 0.152], "nearby_atoms_in_r²SCAN_in_Å_from_the_guest_with_x_along_a_and_y_in_the_plane_of_a_and_b": [["Si", 0.0, 0.0, 0.0], ["O", 0.85, 1.3, -0.84], ["O", -1.55, 0.08, -0.84], ["O", 0.7, -1.38, -0.84], ["O", 1.41, 0.0, 1.23], ["O", -0.7, 1.22, 1.23], ["O", -0.71, -1.22, 1.23], ["Al", 0.0, 0.0, 2.65], ["Al", -2.39, 1.38, 0.43], ["Al", 0.0, -2.76, 0.43], ["Al", 2.4, 1.38, 0.43]]}, "notes": {"on all the methods": ["These values are for this defect alone, spread at random, with no clusters or precipitates. The higher concentrations may be far more than the crystal can dissolve.", "A charged defect comes with free carriers or with other defects that balance its charge, and their own scattering is left out, as is any heat that carriers conduct. For a shallow dopant, the free carriers can scatter more than the dopant does.", "The charge's pull on the ions is included only within the supercell. In 16 tests in r²SCAN, carrying it on to 11 Å by Coulomb's law typically raised the added resistivity by about 10% (from −4 to +21%), so it's probably a little low here, unless other charges screen that pull. The rates at the lowest frequencies typically rose by half, and at most nearly threefold, while some others fell. In 56 more tests it moved the lowest resonance by over 10% in about a tenth, and at most by a factor of two.", "Spin–orbit coupling is left out.", "In r²SCAN, the added resistivity at 1e20 per cm³ changes by 0.29% without the finest mesh of wavevectors, by relaxation times, and by 1.7% if the second neighbours' own force constants come from the strain alone.", "One of the pure crystal's shear moduli can be found from its long waves in two ways, which elasticity requires to agree. As speeds of sound, they differ by 7% in r²SCAN, probably from errors in the supercell's most distant force constants. ", "The pure crystal's own force constants and scattering rates were calculated once beforehand, in 304 core-hours, which the runs below leave out.", "VASP prints its BRMIX warning once in a charged cell's first, rough run, since that starts from neutral atoms' density. That one is harmless."]}, "run_times": ["r²SCAN relaxation in VASP, 2 runs (80 to 160 atoms): 234 to 558 s each on 16 vCPUs (AMD EPYC).", "r²SCAN force constants in VASP, 3 runs (80 to 160 atoms): 1,209 to 2,871 s each on 16 vCPUs (AMD EPYC).", "the change in the force constants, and the supercell's stability, 4 runs: 2 s each on 4 vCPUs (AMD EPYC).", "the T-matrix, and the Boltzmann equation in phono3py, 3 runs: 171 to 192 s each on 16 vCPUs (AMD EPYC).", "the scattering's phase shifts, for any resonances, 3 runs: 62 to 81 s each on 16 vCPUs (AMD EPYC).", "HSE06 relaxation in VASP (80 atoms): 452 s on 16 vCPUs (Intel Xeon).", "HSE06 force constants in VASP (80 atoms): 2,829 s on 16 vCPUs (AMD EPYC).", "PBEsol relaxation in VASP (80 atoms): 82 s on 16 vCPUs (AMD EPYC).", "PBEsol force constants in VASP (80 atoms): 573 s on 16 vCPUs (AMD EPYC)."]}